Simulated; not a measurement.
{"formula": "BaMoO4", "space_group": "I4_1/a", "property": "the electronic and static permittivities, Born charges and optical vibrations at Γ", "method": {"name": "the dielectric response, starting from the crystal as relaxed in r²SCAN+D4", "program": "our DFT code", "run_in": "r²SCAN+D4", "as_run": ["Our DFT code calculated the response to a field by perturbation theory in r²SCAN, and the vibrations at Γ from displacements in r²SCAN+D4, for the relaxed crystal."], "by_quantity": ["birefringence: r²SCAN, of the electrons alone, at long wavelengths; in size", "electronic permittivity: r²SCAN", "refractive index: r²SCAN, of the electrons alone, at long wavelengths"], "in_general": "Perturbation theory gives the electronic permittivity and, except in most magnets, the Born charges. Where it can't take the ground state's functional, another stands in. Harmonic vibrations give the ions' part. Against measurements, r²SCAN's electronic permittivity was typically 5% off (HSE06's 2%), at worst 31% high or 66% low, and the top frequency 3%. Across 120 crystals, r²SCAN's static permittivity was typically 4% off below 20, and 21% above. Our DFT code gives the electrons' response and force constants. A repeat uses VASP. Our own scripts take slopes where runs give only forces or Berry phases, impose symmetry and sum rules, find the modes, and apply Gonze and Lee's formulas."}, "notes": ["Our DFT code calculated the response to a field by perturbation theory in r²SCAN, and the vibrations at Γ from displacements in r²SCAN+D4, for the relaxed crystal."], "values": {"electronic_permittivity": "3.4 (in r²SCAN)", "static_permittivity": 9.3, "refractive_index": "1.844 (in r²SCAN)", "birefringence": "0.006 (in r²SCAN)", "lowest_optical_vibration_at_Γ_in_cm⁻¹": 77, "highest_vibration_at_Γ_without_the_longitudinal_shift_in_cm⁻¹": 910, "highest_vibration_at_Γ_with_the_longitudinal_shift_in_cm⁻¹": 915}, "structure": {"origin_choice": 2, "cell": {"a": 5.599, "c": 12.699}, "sites": [["Ba", "4a", 0, 0.25, 0.125], ["Mo", "4b", 0, 0.25, 0.625], ["O", "16f", 0.1222, 0.0177, 0.7028]], "relaxed_in": "r²SCAN+D4", "starting_structure": "a measured one from the Crystallography Open Database"}, "notes_on_the_results": {"notes": ["Electronic permittivity ε∞, with the ions held: 3.41 in the plane of a and b and 3.39 along c, with a mean of 3.40. Well below the gap and above the vibrations, the mean gives a refractive index of 1.844, and the birefringence is 0.006, with the lower index for a field along c.", "Born charges in e, as means over directions: Ba +3.05, Mo +4.08, O −1.78 (principal values −3.34, −1.15 and −0.86).", "Static permittivity, with the ions free and the cell held: 10.1 in the plane of a and b and 7.84 along c, with a mean of 9.32. Of the 5.92 that the ions add to the mean, 2.54 comes from the vibration at 100 cm⁻¹ (kinetic energy 68% O and 25% Ba), 1.11 from that at 147 cm⁻¹ (50% O, 29% Ba and 21% Mo) and 0.97 from that at 130 cm⁻¹ (53% Ba, 32% Mo and 15% O). The polar vibrations' mean frequency, weighted by what each adds and taken over inverse squares, is 126 cm⁻¹.", "Optical vibrations at Γ, without the longitudinal shift, run from 77 to 910 cm⁻¹, and number 33. The lowest one's kinetic energy is 53% Mo, 25% Ba and 22% O, and the highest one's 100% O. With the field that a long polar wave brings, the highest frequency in any direction is 915 cm⁻¹, and that vibration's kinetic energy is 79% O and 20% Mo."]}, "run_times": {"this_calculation": ["Our DFT code, r²SCAN+D4 finite-difference Γ-point phonons with their ground state (12 atoms, 4×4×4 k-mesh): 4.2 min on 16 vCPUs (Intel Xeon).", "Our DFT code, r²SCAN DFPT permittivity and Born charges with their ground state (12 atoms, 4×4×4 k-mesh): 1.8 min on 16 vCPUs (Intel Xeon).", "Together these used 97 vCPU-minutes."]}}